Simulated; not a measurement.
{"formula": "Sc3Ni8Pt", "space_group": "R3m", "property": "magnetic ground state among collinear orders", "method": {"name": "r²SCAN", "program": "dft", "known_error": "On metals of V to Ni other than oxides and halides in our tests, it told rightly whether a magnet has a net moment or is an antiferromagnet in 82 of 96, made strong magnets' net moments 14% too large on average, and gave moments to 13 of 22 that have no magnetic order. Its competing phases and elements may have used any of our builds. Put on one zero, their energies agreed within 0.13 meV per atom in nine of ten, but about one magnetic run in fifty ended in another state."}, "notes": ["The moments are spins alone, and a site's is that within a sphere whose radius is about 0.4 of its atom's shortest bond.", "A label such as Sc1 counts that element's sites, in the structure's order.", "The values with spin–orbit coupling rest on a further run, with no atom moved and the spins started along c. All the others leave it out.", "Moments that are too large can reverse the polarisation's sign, as they do in iron.", "In our tests r²SCAN made most magnetic metals' net moments too large, a few by over half. A weak moment can be several times too large, and even a large one may not be real."], "caution": "Some of these results are doubtful; see the notes after them.", "structure": {"cell": {"a": 4.788, "c": 23.593}, "sites": [["Sc", "3a", 0, 0, 0], ["Sc", "3a", 0, 0, 0.1315], ["Sc", "3a", 0, 0, 0.5172], ["Ni", "3a", 0, 0, 0.3199], ["Ni", "3a", 0, 0, 0.8197], ["Ni", "9b", 0.1672, 0.8328, 0.4033], ["Ni", "9b", 0.1683, 0.8317, 0.9025], ["Pt", "3a", 0, 0, 0.636]], "relaxed_in": "r²SCAN", "starting_structure": "a calculated one from the Alexandria database"}, "values": {"magnetic_order": "ferromagnetic", "kind_of_order_is_decided_in_this_method": false, "net_moment_μB_per_formula_unit": 1.63, "magnetisation_T": 0.12, "site_moments_μB": {"Sc1": -0.08, "Sc2": -0.09, "Sc3": -0.08, "Ni1": 0.31, "Ni2": 0.32, "Ni3": 0.25, "Ni4": 0.29, "Pt": 0.07}, "spin_polarisation_at_fermi_level_percent": -38, "with_spin_orbit": {"sizes_of_spin_moments_μB": {"Ni": 0.29}, "net_spin_moment_μB_per_formula_unit": 1.75}, "without_it_on_the_same_k_points": {"sizes_of_spin_moments_μB": {"Ni": 0.3}, "net_spin_moment_μB_per_formula_unit": 1.76}, "list_of_orders": [{"order": "parallel spins", "energy_meV_per_magnetic_atom": 0}, {"order": "no moments", "energy_meV_per_magnetic_atom": 3.6}]}, "ground_state": {"method": "r²SCAN", "program": "dft", "energy_above_hull_meV_per_atom": 3}, "notes_on_the_results": {"notes": ["By their coarse meshes of k-points, the list's energies can be several meV off.", "The polarisation is averaged over about 0.1 eV, and is negative since it favours the minority spin.", "The magnetic order is undecided, since the lowest states are too close to rank with confidence. One of them has no moments, and the values are for another. DFT often gives a metal weak moments that the real one lacks, so this one's may not be real.", "This is the lowest state found from seven collinear starts. The list's distances and energies, per Ni, are from rougher runs with fewer k-points, on the structure relaxed from parallel spins. With the full k-points, and relaxed only where that promised a gain, the best other state lies 4.0 meV per Ni higher."]}}